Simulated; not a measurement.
{"formula": "KOsP", "space_group": "P4/nmm", "property": "magnetic ground state among collinear orders", "method": {"name": "r²SCAN+rVV10", "program": "dft", "known_error": "On metals with no moment on V to Ni or in an f shell in our tests, it told rightly whether a magnet has a net moment or is an antiferromagnet in 4 of 7, gave moments to 7 of 18 that have no magnetic order, and made weak magnets' moments several times too large. Its competing phases and elements may have used any of our builds. Put on one zero, their energies agreed within 0.13 meV per atom in nine of ten, but about one magnetic run in fifty ended in another state."}, "notes": ["The values with spin–orbit coupling rest on a further run, with no atom moved and the spins started along c. All the others leave it out.", "The polarisation is averaged over about 0.1 eV."], "caution": "Some of these results are doubtful; see the notes after them.", "structure": {"origin_choice": 2, "cell": {"a": 3.996, "c": 10.275}, "sites": [["K", "2c", 0.25, 0.25, 0.2834], ["Os", "2a", 0.75, 0.25, 0], ["P", "2c", 0.25, 0.25, 0.8821]], "relaxed_in": "r²SCAN+rVV10", "starting_structure": "a calculated one from the Open Quantum Materials Database"}, "values": {"magnetic_order": "ferromagnetic", "kind_of_order_is_decided_in_this_method": false, "net_moment_μB_per_formula_unit": 0.12, "magnetisation_T": 0.018, "spin_polarisation_at_fermi_level_percent": 31, "with_spin_orbit": {"net_spin_moment_μB_per_formula_unit": 0.12}, "without_it_on_the_same_k_points": {"net_spin_moment_μB_per_formula_unit": 0.16}, "list_of_orders": [{"order": "parallel spins", "energy_meV_per_magnetic_atom": 0}, {"order": "no moments", "energy_meV_per_magnetic_atom": 4.4}]}, "ground_state": {"method": "r²SCAN+rVV10", "program": "dft", "energy_above_hull_meV_per_atom": 1}, "notes_on_the_results": {"notes": ["By their coarse meshes of k-points, the list's energies can be several meV off.", "The magnetic order is undecided, since the lowest states are too close to rank with confidence. The values are for one of them. The moment lies between the atoms. DFT often gives a metal weak moments that the real one lacks, so this one's may not be real.", "This is the lowest state found from six collinear starts. The list's distances and energies, per Os, are from rougher runs with fewer k-points, on the structure relaxed from parallel spins. With the two compared states relaxed and with the full k-points, the best other state lies 1.2 meV per Os higher. Most of the moment lies outside the spheres of the atoms that count as magnetic, so these energies aren't couplings between those atoms' spins."]}}